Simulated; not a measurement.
{"formula": "CsNiF3", "space_group": "P6_3/mmc", "property": "orbital make-up of the electronic states", "method": {"name": "r²SCAN+U (U = 2.4 eV on Ni), with Löwdin's projections of the states", "program": "our DFT code", "known_error": "In our tests on eleven compounds of Cr to Ni, VASP's U, which acts on other orbitals than our DFT code's, gave the d states 1 to 9 points more of the valence edge, in one made the lowest empty state another band's, and moved the d states' centre up by up to 0.4 eV and the anion's p down by up to 0.6 in the five where those were compared, while another choice of orbitals often changes a share by 10 to 60% of itself."}, "notes": ["Our DFT code projects the states on free atoms' orbitals, made orthogonal by Löwdin's method, and our own script averages over energy, so counts and shares are approximate.", "A shell's centre is the mean energy of the middle 80% of its filled states, over all its element's atoms, and its marks are the means around their 10% and 90% points. Its count includes its share of the bonds, so a formally empty shell has one too.", "What a shell has below the lowest energy that is counted, as in the 2s bands of N, O and F, is left out, so its count can be short.", "Energies are from the valence-band top, and states are counted down to −12 eV, or −17 for Cs 5p. A shell may have gaps between its marks, so its centre is a mean and needn't be a level. Weight in a distant band can pull a mark far out, and the centre too.", "The U lowers the filled states of the shell that it acts on and raises the empty ones, so these figures depend on its size.", "The shares of the highest filled and the lowest empty state are means over any states that are degenerate with them. Those within 0.3 eV can differ, since a flatter band nearby can outweigh that state.", "The rest of the states lies in shells that aren't named, such as most elements' outer s, or in no orbital, as between the atoms. Most metals' empty p shells aren't projected on, so their neighbours' counts and shares take in part of that weight.", "The empty d shell of Cs isn't projected on, so the other atoms' shares take in part of that weight.", "These states are calculated without spin–orbit coupling, which would split Cs 5p.", "The remaining notes are on the crystal's structure and ground state.", "In our tests on five chlorides and bromides, the gap in r²SCAN with a U was up to 1.5 eV too narrow. We have tested no fluoride, whose gap may be several eV too narrow.", "r²SCAN+U can choose the wrong magnetic order, or give one to a crystal that really has none."], "caution": "The crystal's structure or ground state is in some doubt; see the notes after the results.", "values": {"filled_shells": {"Cs 5p": {"electrons_per_atom": 6.0, "centre_eV": -5.53, "lower_mark_eV": -5.8, "upper_mark_eV": -4.2}, "Ni 3d": {"electrons_per_atom": 8.2, "centre_eV": -1.72, "lower_mark_eV": -4.6, "upper_mark_eV": -0.2}, "F 2p": {"electrons_per_atom": 5.7, "centre_eV": -2.56, "lower_mark_eV": -4.5, "upper_mark_eV": -0.8}}, "shares_within_0.3_eV_of_the_valence_band_top_percent": {"Ni 3d": 64, "F 2p": 35, "the rest": 1}, "shares_within_0.3_eV_of_the_conduction_band_bottom_percent": {"Ni 3d": 88, "F 2p": 10, "the rest": 2}, "shares_of_the_highest_filled_state_percent": {"Ni 3d": 66, "F 2p": 33, "the rest": 1}, "shares_of_the_lowest_empty_state_percent": {"Ni 3d": 86, "F 2p": 9, "the rest": 5}, "other_spins_edge_below_the_valence_band_top_eV": 0.12, "other_spins_edge_above_the_conduction_band_bottom_eV": 0.7, "top_and_bottom_have_opposite_spins": false}, "structure": {"cell": {"a": 6.24, "c": 5.216}, "sites": [["Cs", "2c", "1/3", "2/3", 0.25], ["Ni", "2a", 0, 0, 0], ["F", "6h", 0.8578, 0.7156, 0.25]], "relaxed_in": "r²SCAN+U (U = 2.4 eV on Ni)", "starting_structure": "a calculated one from the Materials Project"}, "ground_state": {"method": "r²SCAN+U", "program": "our DFT code", "energy_above_hull_meV_per_atom": 8, "magnetic_order": "ferromagnetic", "kind_of_order_is_decided_in_this_method": false}, "notes_on_the_results": {"notes": ["The highest energy at which Cs 5p holds most of the states is −5.20 eV, with no empty range between that and the next filled states.", "The remaining notes are on the crystal's structure and ground state.", "The crystal lies 8 meV per atom above another structure of this formula, one from the Materials Project in space group R-3m.", "The magnetic order is undecided, since the lowest states are too close to rank with confidence."]}, "run_times": {"this_property": ["Our DFT code, r²SCAN+U single point with density of states (10 atoms, 5×5×5 k-mesh, 1,100-point k-mesh for the density of states, spin-polarised): 21 s on 16 vCPUs (AMD EPYC)."]}}